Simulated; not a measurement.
{"formula": "CeCoIn5", "space_group": "P4/mmm", "property": "relaxed structure and ground state", "method": {"name": "LAK", "program": "VASP 6.6.1", "in_general": "The crystal is relaxed with density functional theory in VASP, a plane-wave PAW code, using LAK, a meta-GGA functional, with spin. DFT starts from a learned potential's guess (PET-MAD or PET-OMat) where that lies near the starting structure, and from the starting structure too where the guess goes far. A few collinear magnetic orders are tried wherever a moment survives, and the relaxation keeps the starting symmetry unless such an order lowers it. All this is at 0 K, for perfectly ordered crystals, without zero-point energy, spin–orbit coupling, a Hubbard U or long-range dispersion forces. VASP gives the energies, forces and stresses, and our own optimiser moves the atoms and the cell, with the stress corrected for the finite cutoff."}, "notes": ["Ce's 4f electrons are in the valence. Functionals often place such levels poorly, and we haven't tested LAK on them."], "structure": {"cell": {"a": 4.804, "c": 7.616}, "sites": [["Ce", "1a", 0, 0, 0], ["Co", "1b", 0, 0, 0.5], ["In", "1c", 0.5, 0.5, 0], ["In", "4i", 0, 0.5, 0.306]], "relaxed_in": "LAK", "starting_structure": "a measured one from the Crystallography Open Database", "before_relaxation": {"space_group": "P4/mmm", "cell": {"a": 4.601, "c": 7.54}, "sites": [["Ce", "1a", 0, 0, 0], ["Co", "1b", 0, 0, 0.5], ["In", "1c", 0.5, 0.5, 0], ["In", "4i", 0, 0.5, 0.3103]]}}, "values": {"volume_Å3_per_atom": 25.11, "density_g_per_cm3": 7.31, "formation_energy_eV_per_atom": -0.305, "band_gap_eV": 0.0, "magnetic_order": "antiferromagnetic", "net_spin_moment_μB_per_formula_unit": 0.0, "largest_atomic_spin_moment_μB": 1.76}, "measured": ["Measured at an unlisted temperature: a = 4.601 Å and c = 7.540 Å (Izvestiya Akademii Nauk SSSR, Metally, page 213, 1989; COD 1524640). The relaxed volume is 10.1% larger. In the measured cell, the relaxed fractional coordinates put every atom within 0.04 Å of its measured place."], "notes_on_the_results": {"notes": ["Relaxed CeCoIn₅: space group P4/mmm, 7 atoms in the primitive cell, 25.11 Å³ per atom, 7.31 g/cm³", "Neighbours: Ce has 12 In (8 at 3.35 and 4 at 3.40 Å). Co has 8 In at 2.82 Å [cube]. In1 has 8 In at 3.35 Å and 4 Ce at 3.40 Å [cuboctahedron]. In2 has 2 Co at 2.82 Å, 7 In (1 at 2.95, 2 at 3.35 and 4 at 3.40 Å) and 2 Ce at 3.35 Å. The shortest Ce–Co distance is 3.81 Å.", "Formation energy: −0.305 eV per atom, from fcc Ce (space group Fm-3m, antiferromagnetic in LAK), ferromagnetic fcc Co (space group Fm-3m; LAK puts this form 66 meV per atom lower than hcp Co) and tetragonal In (space group I4/mmm).", "Magnetism: antiferromagnetic, with no net moment. Co spins are opposed in all of the Co–Co pairs at 4.80 Å and in none at 6.79 Å. Ce spins are opposed in all of the Ce–Ce pairs at 4.80 Å and in none at 6.79 Å. The spins form alternating (110) layers, 3.4 Å apart. The moments within atomic spheres, whose radii are about 0.4 of each atom's shortest bond and so grow with it, are Ce ±1.08, Co ±1.76 μB.", "This is the lowest state found from nine collinear starts (one more did not converge). On the structure relaxed from parallel spins, rougher runs with fewer k-points give the states these energies in meV per Ce or Co atom, by the share of pairs that are opposed: this order (all of Co–Co at 4.83 Å and none of Ce–Co at 3.83 Å), −67; half of Co–Co at 4.83 Å and half of Ce–Co at 3.83 Å, −53; half of Co–Co at 4.83 Å and all of Ce–Co at 3.83 Å, −47; Ce opposed to Co (none of Co–Co at 4.83 Å and all of Ce–Co at 3.83 Å), −22; parallel, 0. With each relaxed and with the full k-points, this state lies 70 meV per Ce or Co atom below parallel spins. The list leaves out further states, from −41 up.", "Band gap (LAK): none, so it is a metal. The density of states at the Fermi level, averaged over about 0.1 eV, is 0.40 per eV per atom."]}, "run_times": {"this_calculation": ["VASP, LAK single point, 8 runs (light settings): from 18 min (7 atoms, 128 k-points) to 3.5 h (14 atoms, 75 k-points, spin-polarised) on 4 vCPUs, summing to 13 h.", "VASP, LAK single point, 5 runs (spin-polarised): from 61 min (7 atoms, 256 k-points) to 86 min (14 atoms, 64 k-points, light settings) on 16 vCPUs (AMD EPYC), summing to 6.3 h.", "The learned potential PET-OMat, finite-difference Hessian to precondition DFT's relaxation, 4 runs: from 8 s to 12 s (both of those: 14 atoms) on 4 vCPUs (AMD EPYC), summing to 42 s.", "VASP, LAK relaxation, 4 runs (spin-polarised): from 76 min (14 atoms, 54 k-points, 4 steps) to 2.2 h (7 atoms, 128 k-points, 5 steps) on 16 vCPUs (AMD EPYC), summing to 7.5 h.", "VASP, LAK single point, unfinished (14 atoms, 64 k-points, spin-polarised, light settings): 6.0 h on 4 vCPUs (AMD EPYC).", "VASP, LAK single point, with its SCF unconverged (14 atoms, 64 k-points, spin-polarised, light settings): 3.6 h on 16 vCPUs (AMD EPYC).", "VASP, check of an input that wasn't run, unfinished: 2 s on 16 vCPUs (AMD EPYC).", "VASP, LAK single point with band energies (14 atoms, 150 k-points, bands at 58 k-points, spin-polarised): 2.5 h on 16 vCPUs (AMD EPYC).", "Together these used 394 vCPU-hours."]}}